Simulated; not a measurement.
{"formula": "SrIrSn", "space_group": "C2/m", "property": "electric field gradients and quadrupole couplings", "method": {"name": "r²SCAN", "program": "dft", "known_error": "These runs use's own PAW data, which differ from the ground state's."}, "notes": ["The gradients are for atoms at rest. Vzz is the tensor's principal value of largest size. A coupling is the size of eQVzz/h, for the isotope's tabulated quadrupole moment Q (Stone, IAEA, INDC(NDS)-0833, 2021).", "Spin–orbit coupling is left out, which can move the gradients at and beside Ir and Sn. In our tests it moved some heavy elements' by next to nothing, and Bi's in Bi₂Se₃ by over half."], "caution": "Some of these results are doubtful; see the notes after them.", "values": {"sites": {"Sr": {"Vzz_1e21_V_per_m2": -6.86, "asymmetry": 0.3, "isotope": "87Sr", "quadrupole_coupling_size_MHz": 50.6, "highest_NQR_line_MHz": 8.37}, "Ir": {"Vzz_1e21_V_per_m2": 26.3, "asymmetry": 0.24, "Vzz_axis": "towards a neighbouring Sr", "isotope": "191Ir", "quadrupole_coupling_size_MHz": 518, "highest_NQR_line_MHz": 261}, "Sn": {"Vzz_1e21_V_per_m2": 21.9, "asymmetry": 0.65}}}, "structure": {"cell": {"a": 12.333, "b": 4.546, "c": 5.759, "beta": 100.92}, "sites": [["Sr", "4i", 0.1222, 0, 0.3323], ["Ir", "4i", 0.2059, 0, 0.8889], ["Sn", "4i", 0.405, 0, 0.174]], "relaxed_in": "r²SCAN", "starting_structure": "a calculated one from the Alexandria database"}, "ground_state": {"method": "r²SCAN", "program": "dft", "energy_above_hull_meV_per_atom": 40, "magnetic_order": "none"}, "notes_on_the_results": {"notes": ["By Löwdin's projections in the DFT code, Ir's d orbitals hold 8.19 electrons, and dxy + dx²−y² − (dxz + dyz)/2 − dz² is −0.30, with z along the axis of Vzz. These counts move charge from anions to cations, so they compare only between sites with like neighbours, and to about 0.03 electron. A positive imbalance makes Vzz more positive, but uneven p orbitals, which aren't counted, often outweigh it.", "The gradient at Ir is less sure than the known error says.", "At Sr and Sn, a coarser mesh of k-points may change the gradient by up to a quarter, or by 0.04 × 10²¹ V/m² where it is small."]}, "run_times": {"this_property": ["r²SCAN single point with electric field gradients (6 atoms, 2,592 k-points): 66 s on 16 vCPUs (Intel Xeon).", "r²SCAN single point with electric field gradients on a coarser k-mesh as a check (6 atoms, 1,200 k-points): 1.7 min on 4 vCPUs (Intel Xeon).", "r²SCAN single point (6 atoms, 576 k-points): 36 s on 4 vCPUs (AMD EPYC).", "Together these used 27 vCPU-minutes."]}}